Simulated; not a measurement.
{"material": "amorphous SiO₂/largely crystalline HfO₂ with an oxide layer of 75% Sr and 25% V", "family": "dipole layers between amorphous silica and largely crystalline hafnia", "design": {"dopant": "V", "codopant": "Sr", "share": 75}, "added_cations_1e14_per_cm2": {"Sr": 5.44, "V": 1.81}, "method": "Learned potentials made this structure. NEP89 quenched the two films, and PET-MAD relaxed them, and then, with every mass set to 25 u, melted the middle of the stack at 5000 K, held it at 3200 K for 4.5 ps, cooled it to 1400 K in 9 ps and then to 100 K, and relaxed it. r²SCAN at 500 eV (PAW, Γ point, dipole correction) then relaxed it for up to 12 steps, towards 0.12 eV/Å. Atoms tagged 0 stayed where the potentials put them, and those tagged 2 moved as one body. The undoped stacks' and crystalline oxides' values were calculated beforehand in the DFT code, with the same PAW files. A threshold shift is the vacuum step of a blank, which is the same stack with a layer of HfO₂, less this stack's.", "check_against_measurements": "This method missed its check: for six elements, differences between mean shifts were 0.32 V off, where 0.25 was allowed and predicting no change gives 0.44. That supports a large change's direction, and not its size. The other quantities are unchecked. Measured with Sr alone, in other stacks: the most negative of five caps of unknown dose (Kirsch et al., Applied Physics Letters, 2008), whose shifts were 0.25 to 0.6 V in size (Sivasubramani et al., VLSI Symposium 2007). No measured shift was compared for V.", "limits": "There is no silicon channel, gate metal or fixed charge, and the layer was put at the interface by hand. The potentials have no explicit long-range electrostatics. PET-MAD's energies favour large dipoles more than r²SCAN's do, so it probably exaggerates differences between layers. The slab's free faces can set its gap. The melt's height is fixed by an assumed volume for each oxide, which the added thickness mostly repeats.", "note": "This is one small glass. Its step scatters from glass to glass by 0.6 to 1.2 V, depending on the layer, so only the mean of many is a prediction. A state's shares are as the DFT code divides it among the atoms, and another division would give other shares.", "zero_of_the_shifts": "The blank only adds HfO₂ to HfO₂, which should shift nothing, yet its vacuum step lies 0.26 ± 0.05 V from that of the stack with no layer, for an unknown cause. So the zero of these shifts is unsure by about that much, and those from the blank were mostly more negative than the measured ones.", "threshold_shift_of_all_cells_V": {"mean": -0.966, "standard_error": 0.083, "cells": 128, "mean_from_the_stack_with_no_layer": -0.702}, "r2SCAN": {"vacuum_step_hafnia_less_silica_eV": -0.485, "slab_gap_eV": 2.79, "highest_filled_state_shares": {"O": 0.96, "Si": 0.0, "Hf": 0.04, "Sr": 0.0, "V": 0.0}, "lowest_empty_state_shares": {"O": 0.28, "Si": 0.01, "Hf": 0.02, "Sr": 0.01, "V": 0.69}, "threshold_shift_V": -0.569, "largest_force_left_eV_per_angstrom": 0.095, "dopants": {"Sr": {"effective_coordination_number": 5.21, "oxygen_bond_angstrom": 2.506, "share_of_its_oxygens_on_Si": 0.54, "share_of_its_oxygens_on_Hf": 0.54}, "V": {"effective_coordination_number": 3.92, "oxygen_bond_angstrom": 1.705, "share_of_its_oxygens_on_Si": 0.25, "share_of_its_oxygens_on_Hf": 0.62}}, "Si_O_Si_bridges": 42, "oxygens_on_one_Si": 12, "O_O_bonds": 0}, "structure_from_the_learned_potentials": {"cell_angstrom": [10.5, 10.5, 30.0], "elements": "O Si O O O Si Si Si Si O O Si O O Si O O Si O O O Si O O O O O Si Si Si O O O O O Si O Si O Si O O O Si Si O O O Si Si O O Si O Si O O O O O O Si O O Si O O O O O O Si Hf O O Hf O Hf O Hf O O Hf O Hf O O O O O Hf Hf Hf O O Hf O O O Hf O Hf O Hf O O O O Hf Hf Hf Hf O Hf O O O Hf O O O O O Hf O Hf O O O O Hf O O O O Hf O O O O O Hf O O Sr O Sr Sr V Sr O O O O V O Sr O O O O O Sr", "tags": "0001011010000111101011011110001101000101110000011001111010000110010101112222112111222211111122212211222211112211122221122121221111122111212222111111111111111111111", "positions_angstrom": [[9.705, 2.914, 5.57], [5.353, 4.503, 6.981], [2.316, 9.972, 6.095], [6.258, 3.738, 10.9], [0.91, 6.389, 7.91], [9.611, 6.547, 12.072], [4.603, 0.867, 11.47], [0.956, 6.766, 6.311], [1.865, 7.226, 11.938], [6.154, 0.969, 8.176], [7.594, 1.298, 6.008], [10.492, 2.656, 8.72], [0.578, 3.699, 7.625], [7.506, 9.009, 10.041], [6.954, 2.429, 11.681], [1.751, 7.355, 10.293], [1.563, 10.268, 10.87], [9.18, 1.547, 6.346], [5.179, 10.152, 10.522], [6.654, 5.392, 6.601], [3.395, 6.076, 15.803], [0.385, 0.012, 15.022], [1.204, 1.643, 9.098], [3.428, 0.534, 12.506], [1.123, 10.471, 13.544], [10.314, 5.102, 11.855], [8.511, 6.878, 16.346], [7.882, 5.614, 7.607], [3.874, 9.891, 6.631], [2.011, 6.292, 9.096], [0.332, 7.546, 12.469], [6.426, 6.359, 10.226], [5.508, 2.968, 6.464], [2.522, 5.885, 12.377], [10.183, 0.298, 5.997], [0.75, 9.684, 6.56], [4.953, 0.424, 5.928], [7.683, 7.405, 9.837], [9.308, 1.839, 7.945], [4.748, 5.212, 15.389], [9.696, 0.092, 10.119], [5.208, 6.571, 19.12], [0.666, 5.363, 5.488], [6.073, 1.426, 6.61], [3.725, 6.947, 6.794], [9.153, 5.271, 6.762], [5.13, 4.514, 8.602], [1.852, 4.834, 9.847], [0.808, 4.182, 10.973], [10.303, 4.247, 6.303], [4.221, 5.457, 6.336], [10.105, 3.382, 10.097], [0.717, 0.115, 9.526], [8.448, 9.986, 12.387], [6.343, 4.801, 9.69], [3.804, 10.355, 8.195], [1.516, 3.086, 11.876], [2.442, 7.147, 5.858], [4.506, 8.368, 6.556], [0.769, 9.697, 8.193], [0.193, 8.203, 6.094], [8.24, 10.246, 10.837], [7.531, 1.264, 10.676], [7.91, 7.113, 8.257], [4.909, 0.551, 9.145], [2.68, 8.535, 12.515], [7.689, 4.542, 8.828], [4.252, 1.758, 10.098], [3.37, 6.848, 8.39], [7.993, 2.926, 12.752], [9.007, 6.974, 10.622], [2.163, 10.026, 12.353], [0.956, 6.546, 24.073], [0.948, 2.543, 22.505], [0.956, 5.069, 22.69], [4.454, 1.292, 24.086], [7.928, 6.591, 19.598], [0.612, 1.122, 18.305], [2.706, 5.395, 24.506], [0.927, 4.364, 19.806], [6.164, 8.662, 20.984], [7.508, 2.647, 19.316], [6.204, 3.955, 22.979], [6.206, 0.143, 24.512], [0.952, 1.288, 24.085], [7.952, 10.322, 22.691], [0.866, 6.644, 16.781], [2.614, 3.889, 20.84], [2.713, 9.231, 20.83], [4.746, 3.871, 16.3], [6.582, 10.078, 17.936], [4.201, 5.016, 20.067], [7.954, 6.544, 24.076], [4.451, 7.792, 22.498], [0.954, 10.324, 22.684], [6.868, 6.838, 17.54], [2.703, 2.585, 24.46], [7.949, 2.545, 22.5], [7.506, 10.459, 19.825], [8.438, 1.514, 20.589], [6.207, 7.835, 24.453], [7.953, 1.293, 24.084], [4.455, 10.32, 22.697], [2.704, 3.953, 22.984], [7.097, 4.787, 18.016], [10.088, 9.141, 15.408], [9.053, 0.891, 17.436], [10.203, 1.076, 20.082], [6.204, 9.206, 22.981], [9.703, 9.209, 22.97], [5.937, 3.088, 17.626], [1.137, 7.964, 20.245], [0.548, 3.109, 18.373], [4.455, 6.539, 24.081], [2.698, 7.838, 24.451], [9.696, 2.589, 24.462], [7.95, 7.794, 22.491], [9.953, 8.051, 17.106], [5.881, 8.533, 16.934], [9.705, 5.4, 24.504], [4.453, 5.068, 22.69], [7.575, 2.752, 16.046], [9.704, 7.84, 24.441], [4.367, 8.138, 20.183], [4.451, 2.541, 22.5], [2.703, 9.206, 22.976], [7.313, 0.01, 15.73], [8.171, 8.61, 18.199], [0.338, 6.244, 19.616], [2.614, 5.106, 18.423], [8.03, 8.426, 20.308], [9.705, 0.145, 24.501], [6.204, 5.393, 24.504], [9.838, 8.87, 20.922], [2.934, 6.653, 20.54], [7.783, 4.642, 19.926], [2.7, 0.143, 24.504], [0.517, 8.991, 18.548], [7.954, 5.072, 22.688], [0.956, 7.794, 22.487], [6.201, 2.586, 24.455], [9.702, 3.957, 22.985], [6.102, 4.501, 20.924], [2.439, 0.87, 18.669], [3.776, 4.025, 12.094], [2.946, 7.788, 18.067], [3.938, 1.277, 20.34], [10.039, 1.728, 12.331], [8.385, 1.276, 15.948], [7.833, 8.52, 14.282], [6.029, 6.112, 15.841], [8.463, 6.523, 13.167], [1.297, 0.45, 16.248], [5.55, 1.161, 17.37], [2.478, 6.375, 17.275], [5.613, 1.75, 12.367], [7.563, 4.709, 14.396], [9.741, 1.189, 14.752], [4.645, 3.328, 19.085], [5.067, 4.818, 13.882], [4.887, 9.742, 19.04], [9.556, 3.916, 20.756], [3.486, 10.054, 17.027]]}, "structure_after_r2SCAN": {"cell_angstrom": [10.5, 10.5, 30.0], "elements": "O Si O O O Si Si Si Si O O Si O O Si O O Si O O O Si O O O O O Si Si Si O O O O O Si O Si O Si O O O Si Si O O O Si Si O O Si O Si O O O O O O Si O O Si O O O O O O Si Hf O O Hf O Hf O Hf O O Hf O Hf O O O O O Hf Hf Hf O O Hf O O O Hf O Hf O Hf O O O O Hf Hf Hf Hf O Hf O O O Hf O O O O O Hf O Hf O O O O Hf O O O O Hf O O O O O Hf O O Sr O Sr Sr V Sr O O O O V O Sr O O O O O Sr", "tags": "0001011010000111101011011110001101000101110000011001111010000110010101112222112111222211111122212211222211112211122221122121221111122111212222111111111111111111111", "positions_angstrom": [[9.705, 2.914, 5.57], [5.353, 4.503, 6.981], [2.316, 9.972, 6.095], [6.277, 3.746, 10.901], [0.91, 6.389, 7.91], [9.686, 6.654, 12.044], [4.663, 0.906, 11.454], [0.956, 6.766, 6.311], [1.953, 7.25, 11.918], [6.154, 0.969, 8.176], [7.594, 1.298, 6.008], [10.492, 2.656, 8.72], [0.578, 3.699, 7.625], [7.515, 9.036, 10.02], [7.01, 2.462, 11.675], [1.778, 7.363, 10.282], [1.638, 10.263, 10.822], [9.18, 1.547, 6.346], [5.205, 10.166, 10.523], [6.654, 5.392, 6.601], [3.771, 6.229, 15.77], [0.614, 0.074, 15.002], [1.204, 1.643, 9.098], [3.487, 0.569, 12.48], [1.223, 10.454, 13.478], [10.352, 5.187, 11.815], [8.872, 6.895, 16.354], [7.882, 5.614, 7.607], [3.874, 9.891, 6.631], [2.011, 6.292, 9.096], [0.435, 7.616, 12.447], [6.465, 6.369, 10.233], [5.508, 2.968, 6.464], [2.588, 5.902, 12.364], [10.183, 0.298, 5.997], [0.75, 9.684, 6.56], [4.953, 0.424, 5.928], [7.706, 7.43, 9.836], [9.308, 1.839, 7.945], [5.101, 5.34, 15.352], [9.728, 0.09, 10.143], [5.583, 6.676, 19.077], [0.666, 5.363, 5.488], [6.073, 1.426, 6.61], [3.725, 6.947, 6.794], [9.153, 5.271, 6.762], [5.13, 4.514, 8.602], [1.857, 4.839, 9.831], [0.826, 4.212, 10.971], [10.303, 4.247, 6.303], [4.221, 5.457, 6.336], [10.124, 3.388, 10.101], [0.734, 0.113, 9.523], [8.45, 9.993, 12.393], [6.347, 4.811, 9.693], [3.804, 10.355, 8.195], [1.526, 3.132, 11.898], [2.442, 7.147, 5.858], [4.506, 8.368, 6.556], [0.769, 9.697, 8.193], [0.193, 8.203, 6.094], [8.252, 10.254, 10.845], [7.57, 1.282, 10.674], [7.91, 7.113, 8.257], [4.909, 0.551, 9.145], [2.818, 8.549, 12.444], [7.689, 4.542, 8.828], [4.282, 1.778, 10.086], [3.37, 6.848, 8.39], [8.079, 2.943, 12.722], [9.065, 7.06, 10.596], [2.254, 10.028, 12.297], [1.346, 6.637, 24.026], [1.338, 2.635, 22.458], [1.346, 5.16, 22.642], [4.844, 1.383, 24.039], [8.305, 6.684, 19.56], [0.97, 1.228, 18.24], [3.096, 5.486, 24.458], [1.309, 4.47, 19.751], [6.548, 8.768, 20.933], [7.868, 2.744, 19.284], [6.594, 4.046, 22.932], [6.596, 0.235, 24.465], [1.343, 1.38, 24.038], [8.342, 10.413, 22.644], [1.235, 6.748, 16.708], [2.992, 3.986, 20.79], [3.09, 9.329, 20.776], [5.114, 4.002, 16.263], [6.932, 10.178, 17.902], [4.588, 5.109, 20.047], [8.345, 6.636, 24.029], [4.841, 7.884, 22.451], [1.344, 10.415, 22.637], [7.214, 6.918, 17.527], [3.093, 2.677, 24.413], [8.34, 2.636, 22.453], [7.899, 10.558, 19.768], [8.822, 1.609, 20.541], [6.597, 7.926, 24.406], [8.344, 1.384, 24.037], [4.845, 10.411, 22.65], [3.094, 4.044, 22.937], [7.446, 4.881, 17.989], [10.291, 9.234, 15.415], [9.409, 1.002, 17.397], [10.581, 1.178, 20.019], [6.594, 9.298, 22.934], [10.093, 9.301, 22.923], [6.286, 3.199, 17.601], [1.511, 8.073, 20.188], [0.924, 3.218, 18.318], [4.845, 6.631, 24.034], [3.088, 7.929, 24.404], [10.087, 2.68, 24.415], [8.34, 7.886, 22.444], [10.283, 8.11, 17.087], [6.274, 8.636, 16.844], [10.095, 5.491, 24.456], [4.844, 5.16, 22.643], [7.917, 2.897, 16.046], [10.095, 7.931, 24.394], [4.748, 8.232, 20.159], [4.841, 2.632, 22.453], [3.093, 9.297, 22.929], [7.607, 0.161, 15.717], [8.514, 8.692, 18.16], [0.714, 6.354, 19.549], [2.977, 5.205, 18.374], [8.41, 8.522, 20.27], [10.096, 0.236, 24.454], [6.595, 5.484, 24.457], [10.222, 8.96, 20.87], [3.321, 6.743, 20.503], [8.172, 4.736, 19.885], [3.09, 0.234, 24.457], [0.868, 9.085, 18.482], [8.344, 5.163, 22.641], [1.347, 7.885, 22.44], [6.591, 2.677, 24.408], [10.092, 4.048, 22.938], [6.492, 4.604, 20.876], [2.792, 0.961, 18.602], [3.817, 4.003, 12.295], [3.294, 7.882, 18.046], [4.291, 1.375, 20.275], [10.091, 1.692, 12.3], [8.696, 1.408, 15.936], [7.895, 8.566, 14.401], [6.401, 6.229, 15.768], [8.556, 6.658, 13.148], [1.602, 0.501, 16.172], [5.905, 1.272, 17.38], [2.832, 6.476, 17.239], [5.668, 1.777, 12.365], [7.89, 4.768, 14.375], [10.027, 1.304, 14.729], [4.997, 3.437, 19.051], [5.33, 4.924, 13.834], [5.246, 9.812, 18.982], [9.95, 4.012, 20.707], [3.821, 10.118, 16.988]]}, "run_times": ["melt and quench of 2 cells with the learned potential PET-MAD, 64 runs (163 atoms): 2,560 to 5,248 s each on 4 vCPUs (AMD EPYC, Intel Xeon).", "r²SCAN relaxation, 128 runs (163 atoms): 107 to 1,574 s each on 16 vCPUs (AMD EPYC, Intel Xeon).", "HSE06 single point, 4 runs (163 atoms): 439 to 1,027 s each on 16 vCPUs (AMD EPYC, Intel Xeon)."]}